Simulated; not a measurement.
{"material": "amorphous Ti₀.₈Hf₀.₂O₂ on monolayer WS₂", "family": "amorphous insulators on monolayer channels", "design": {"channel": "WS2", "host": "Ti", "guest": "Hf", "share": 0.2, "nitrogen": 0}, "what": "one periodic stack of amorphous Ti₀.₈Hf₀.₂O₂ and monolayer WS₂, with two interfaces", "formula": "Hf8Ti32W12H8O84S24", "method": "A stack is periodic, with one perfect trigonal prismatic sheet of 12 formula units between the two faces of a film of the insulator. The film was melted and quenched alone by the learned potential PET-MAD, with every mass set to 25 u, and four hydrogens on each face, which extra anions balance (two H₂O in an oxide). Restraints kept it within 21 Å, the anions apart, and each hydrogen on an anion near its face. That potential, with D3's dispersion, laid the sheet on the film and set the stack's height. Then r²SCAN+rVV10 relaxed its atoms for up to about eight steps at Γ, and r²SCAN at one other k-point lined up the sheet and the film's middle by the potentials at their atoms. The insulator's edges are medians over 6 cells of the glass alone, which PET-MAD quenched and r²SCAN relaxed. They are from PBE0 with 1/ε∞ of exact exchange, in one snapshot of PET-MAD's zero-point and 300 K vibrations. The sheet is cut from the 2H crystal, as r²SCAN+rVV10 relaxes that. Its edges are the free sheet's in HSE06, each moved as spin–orbit coupling moves r²SCAN's. The code is our DFT code, but for the crystal, the spin–orbit shifts and the glass's ε∞, which are VASP's.", "check_against_measurements": {"summary": "This method failed its check, against 20 barriers for holes by photoemission on MoS₂ and WS₂ of one or more layers. A change of insulator was 1.31 eV off (root mean square), where 0.5 was allowed and predicting no change gives 1.28. The values were 1.0 eV off, and the worst, one each of TiO₂ and ZnO, 2.5 eV. Three changes of channel on silica were 0.95 eV off, against 0.57. Six conduction edges by internal photoemission were from 0.4 eV too low to 1.4 eV too high. These figures are from before hydrogen was tethered to the anions in the melt. The channel's gap, which the barrier for electrons subtracts, is unchecked, as are the density, the permittivity and the bonds.", "properties": {}}, "caveats": ["The barriers rest on the dipoles of the film's faces, which the potential and the assumed amount of hydrogen set, and the standard errors leave that out. The potential feels no long-range field, and nothing keeps a film unpolarised. So a stack's barriers are for the film's middle, between faces whose own can differ by 2 eV. An insulator that is grown on a sheet may meet it quite differently, and its screening of the sheet's gap isn't included.", "A stack has a gap if r²SCAN gives it over 0.3 eV at its one k-point. The others are averaged in, and the mean is unsound if they are the majority.", "By our own rule, a cell is partly crystallised if its cations' strongest Bragg peak is over half a perfect crystal's. Glassy ones have 0.15 to 0.4 of it, and some lie between.", "The hybrid's gaps of these glasses can miss those of real films by about 2 eV either way. Silica's is 9.9 eV against a measured 8.9 (Afanas'ev and Stesmans, 2000).", "The quick quench leaves defects in some films, such as molecules of water, or silicon with under four anions."], "this_stack": {"electron_barrier_ev": -0.052, "hole_barrier_ev": 2.768, "r2scan_gap_at_one_k_point_ev": 1.413}, "mean_of_all_stacks": {"electron_barrier_ev": 0.194, "hole_barrier_ev": 2.522, "percent_with_a_gap": 100.0}, "partly_crystallised": false, "strongest_bragg_peak_of_the_cations": 0.317, "closest_pair_across_without_hydrogen": {"atoms": "S–O", "angstrom": 2.85}, "hydrogens_on_no_anion": 0, "quench_ps": 14.4, "structure_from_learned_potential": {"lattice_angstrom": [[10.97, 0.0, 0.0], [-5.485, 9.5, 0.0], [0.0, 0.0, 24.006]], "sites_fractional": [["W", 0.1819, 0.6753, 0.0678], ["S", 0.8487, 0.3416, 0.0019], ["S", 0.8479, 0.3425, 0.1323], ["W", 0.3485, 0.0088, 0.0677], ["S", 0.0157, 0.6752, 0.0022], ["S", 0.0148, 0.6754, 0.1323], ["W", 0.1814, 0.1753, 0.0678], ["S", 0.8482, 0.8421, 0.0023], ["S", 0.8494, 0.8418, 0.1319], ["W", 0.3478, 0.5084, 0.0678], ["S", 0.0149, 0.1754, 0.0026], ["S", 0.0142, 0.1753, 0.133], ["W", 0.515, 0.8426, 0.0678], ["S", 0.1813, 0.5086, 0.003], ["S", 0.1822, 0.5092, 0.1331], ["W", 0.5148, 0.3417, 0.0678], ["S", 0.1823, 0.0094, 0.0024], ["S", 0.1818, 0.0086, 0.1326], ["W", 0.6823, 0.675, 0.0676], ["S", 0.3482, 0.3422, 0.0027], ["S", 0.3485, 0.3425, 0.1328], ["W", 0.8488, 0.0091, 0.0675], ["S", 0.5159, 0.6764, 0.0033], ["S", 0.5155, 0.6758, 0.1325], ["W", 0.682, 0.1764, 0.0671], ["S", 0.3491, 0.8423, 0.0026], ["S", 0.349, 0.8427, 0.1329], ["W", 0.8484, 0.5084, 0.0671], ["S", 0.5146, 0.1753, 0.0025], ["S", 0.5157, 0.1752, 0.1329], ["W", 0.0157, 0.842, 0.0672], ["S", 0.6809, 0.5083, 0.0023], ["S", 0.6821, 0.5089, 0.1326], ["W", 0.0148, 0.3422, 0.0678], ["S", 0.6823, 0.0086, 0.003], ["S", 0.6814, 0.0106, 0.1316], ["Ti", 0.9318, 0.1681, 0.5366], ["O", 0.9724, 0.5779, 0.5339], ["O", 0.3695, 0.4315, 0.3265], ["O", 0.5699, 0.7336, 0.592], ["O", 0.4751, 0.1106, 0.7086], ["O", 0.2199, 0.8864, 0.3881], ["O", 0.3309, 0.0134, 0.5773], ["Hf", 0.4024, 0.5759, 0.5501], ["Hf", 0.7614, 0.5979, 0.7677], ["O", 0.8157, 0.2448, 0.8309], ["Ti", 0.3517, 0.9868, 0.326], ["Ti", 0.5867, 0.8299, 0.7504], ["Ti", 0.116, 0.8394, 0.4534], ["O", 0.5239, 0.6019, 0.482], ["O", 0.3455, 0.7, 0.4026], ["O", 0.8192, 0.7323, 0.8343], ["O", 0.2719, 0.1957, 0.7132], ["O", 0.1027, 0.3558, 0.403], ["O", 0.1045, 0.1976, 0.511], ["Ti", 0.236, 0.1125, 0.5468], ["Ti", 0.5371, 0.7997, 0.4367], ["O", 0.482, 0.2577, 0.6293], ["O", 0.0082, 0.279, 0.2926], ["O", 0.2347, 0.5005, 0.4959], ["Ti", 0.0838, 0.6794, 0.7237], ["O", 0.6787, 0.7162, 0.7378], ["O", 0.7995, 0.2679, 0.709], ["O", 0.8023, 0.988, 0.8873], ["Ti", 0.3922, 0.0023, 0.7816], ["O", 0.8059, 0.1828, 0.3645], ["O", 0.5257, 0.0359, 0.3016], ["O", 0.9918, 0.3542, 0.5674], ["Ti", 0.1242, 0.7021, 0.3418], ["O", 0.39, 0.1579, 0.8077], ["O", 0.3305, 0.1329, 0.3121], ["O", 0.828, 0.9746, 0.5464], ["O", 0.7673, 0.9175, 0.3373], ["O", 0.1499, 0.5471, 0.3283], ["Ti", 0.3528, 0.3293, 0.6457], ["Ti", 0.7622, 0.5292, 0.313], ["O", 0.5753, 0.0427, 0.8949], ["O", 0.1226, 0.9217, 0.6431], ["O", 0.4589, 0.7247, 0.8022], ["Ti", 0.1437, 0.2286, 0.4343], ["O", 0.2898, 0.6698, 0.5836], ["O", 0.2365, 0.8259, 0.2885], ["Ti", 0.3798, 0.8704, 0.5651], ["Ti", 0.9609, 0.8798, 0.675], ["Ti", 0.1158, 0.1686, 0.7569], ["O", 0.7244, 0.5326, 0.6811], ["O", 0.5537, 0.6799, 0.3763], ["O", 0.572, 0.2109, 0.3849], ["O", 0.4627, 0.4439, 0.706], ["Hf", 0.688, 0.6461, 0.4378], ["O", 0.0586, 0.5979, 0.6545], ["O", 0.0107, 0.261, 0.7447], ["O", 0.9761, 0.0437, 0.702], ["Ti", 0.6992, 0.9275, 0.6001], ["O", 0.5606, 0.9893, 0.7838], ["O", 0.9333, 0.538, 0.767], ["O", 0.7677, 0.9612, 0.7857], ["O", 0.8592, 0.1355, 0.6199], ["O", 0.3224, 0.8843, 0.8434], ["O", 0.6291, 0.3757, 0.7654], ["O", 0.0764, 0.6281, 0.426], ["O", 0.5067, 0.4767, 0.5913], ["O", 0.6983, 0.8776, 0.2304], ["O", 0.1001, 0.4591, 0.8261], ["Ti", 0.318, 0.9963, 0.6614], ["O", 0.6006, 0.9817, 0.4219], ["O", 0.7092, 0.6457, 0.279], ["O", 0.2031, 0.1888, 0.6084], ["O", 0.6608, 0.5014, 0.3778], ["O", 0.8514, 0.3829, 0.4284], ["O", 0.9092, 0.72, 0.4467], ["O", 0.7643, 0.181, 0.2486], ["O", 0.4498, 0.6958, 0.283], ["O", 0.9516, 0.6688, 0.3278], ["Ti", 0.6767, 0.2177, 0.3087], ["O", 0.468, 0.7007, 0.6912], ["O", 0.0024, 0.0718, 0.4018], ["Ti", 0.8189, 0.02, 0.3996], ["Ti", 0.2378, 0.6497, 0.4676], ["Ti", 0.9689, 0.3707, 0.3628], ["O", 0.1348, 0.9858, 0.4894], ["Ti", 0.6861, 0.1893, 0.4387], ["Hf", 0.5838, 0.3436, 0.5506], ["Ti", 0.8883, 0.5423, 0.4677], ["O", 0.3362, 0.5333, 0.8962], ["O", 0.6225, 0.2163, 0.5022], ["Ti", 0.947, 0.4712, 0.5956], ["Hf", 0.6497, 0.3136, 0.6865], ["O", 0.8516, 0.4088, 0.3153], ["Ti", 0.7025, 0.0571, 0.8441], ["O", 0.2129, 0.6145, 0.7347], ["O", 0.2295, 0.8071, 0.5017], ["O", 0.4324, 0.769, 0.5021], ["O", 0.8417, 0.1554, 0.4716], ["O", 0.7061, 0.5015, 0.4934], ["Ti", 0.8692, 0.9167, 0.8356], ["Ti", 0.8464, 0.1253, 0.6924], ["O", 0.9518, 0.7559, 0.7292], ["Hf", 0.3062, 0.5276, 0.8172], ["Ti", 0.4278, 0.3203, 0.7715], ["Hf", 0.451, 0.3117, 0.353], ["Ti", 0.3562, 0.5845, 0.3391], ["O", 0.2928, 0.4733, 0.6324], ["Hf", 0.6111, 0.6309, 0.6583], ["O", 0.3508, 0.8529, 0.6465], ["O", 0.3891, 0.2533, 0.5194], ["Ti", 0.9468, 0.3704, 0.7846], ["O", 0.7516, 0.3726, 0.6047], ["O", 0.2391, 0.884, 0.7335], ["O", 0.7335, 0.8508, 0.4449], ["O", 0.5695, 0.973, 0.5732], ["O", 0.0506, 0.0415, 0.8123], ["Ti", 0.2928, 0.634, 0.6619], ["Ti", 0.6446, 0.7676, 0.2935], ["O", 0.6794, 0.9565, 0.6833], ["O", 0.2612, 0.3304, 0.7956], ["O", 0.3129, 0.2578, 0.415], ["O", 0.5189, 0.5006, 0.8162], ["O", 0.8026, 0.8029, 0.6339], ["O", 0.6097, 0.345, 0.289], ["H", 0.0825, 0.3513, 0.2705], ["H", 0.9184, 0.2366, 0.2697], ["H", 0.7202, 0.0814, 0.2395], ["H", 0.7935, 0.9107, 0.2179], ["H", 0.4736, 0.9925, 0.8882], ["H", 0.5285, 0.4871, 0.8554], ["H", 0.4097, 0.6024, 0.9194], ["H", 0.3484, 0.8119, 0.8424]]}, "structure_after_r2scan": {"lattice_angstrom": [[10.97, 0.0, 0.0], [-5.485, 9.5, 0.0], [0.0, 0.0, 24.006]], "sites_fractional": [["W", 0.193, 0.694, 0.0717], ["S", 0.8606, 0.3613, 0.0052], ["S", 0.8591, 0.3608, 0.1363], ["W", 0.3602, 0.0273, 0.0711], ["S", 0.0273, 0.6941, 0.0056], ["S", 0.0261, 0.6937, 0.1368], ["W", 0.1931, 0.1936, 0.0715], ["S", 0.8605, 0.8602, 0.0056], ["S", 0.8607, 0.8603, 0.1358], ["W", 0.359, 0.5264, 0.0713], ["S", 0.027, 0.1943, 0.0057], ["S", 0.0256, 0.1933, 0.1367], ["W", 0.5262, 0.8608, 0.0707], ["S", 0.1919, 0.5273, 0.0065], ["S", 0.1927, 0.5267, 0.137], ["W", 0.5262, 0.3602, 0.0715], ["S", 0.1935, 0.0276, 0.0058], ["S", 0.1936, 0.0269, 0.1367], ["W", 0.6932, 0.6935, 0.071], ["S", 0.3595, 0.3594, 0.0062], ["S", 0.3596, 0.3604, 0.1371], ["W", 0.8598, 0.0272, 0.0707], ["S", 0.5265, 0.6937, 0.0059], ["S", 0.526, 0.6936, 0.136], ["W", 0.6931, 0.1948, 0.0703], ["S", 0.3589, 0.8602, 0.0057], ["S", 0.3608, 0.861, 0.1367], ["W", 0.8601, 0.5275, 0.0709], ["S", 0.5258, 0.1943, 0.0055], ["S", 0.5271, 0.1937, 0.1366], ["W", 0.0273, 0.8605, 0.071], ["S", 0.6925, 0.5265, 0.0057], ["S", 0.6936, 0.5274, 0.1365], ["W", 0.0259, 0.3604, 0.0713], ["S", 0.6937, 0.0276, 0.0055], ["S", 0.6925, 0.0286, 0.1347], ["Ti", 0.931, 0.1631, 0.5358], ["O", 0.9727, 0.5717, 0.5306], ["O", 0.3683, 0.4303, 0.324], ["O", 0.5635, 0.73, 0.5923], ["O", 0.4713, 0.1058, 0.7071], ["O", 0.2169, 0.8804, 0.3839], ["O", 0.3243, 0.0059, 0.5775], ["Hf", 0.4005, 0.5736, 0.5483], ["Hf", 0.7579, 0.5921, 0.7674], ["O", 0.8201, 0.2369, 0.8285], ["Ti", 0.3378, 0.9804, 0.3206], ["Ti", 0.5821, 0.8224, 0.7504], ["Ti", 0.1137, 0.8351, 0.4503], ["O", 0.5226, 0.603, 0.4799], ["O", 0.3426, 0.694, 0.4023], ["O", 0.8143, 0.7242, 0.8342], ["O", 0.2689, 0.1862, 0.7121], ["O", 0.1056, 0.3614, 0.4011], ["O", 0.1041, 0.1929, 0.5098], ["Ti", 0.2347, 0.1079, 0.5446], ["Ti", 0.5338, 0.7945, 0.4365], ["O", 0.4833, 0.2576, 0.6272], ["O", 0.0001, 0.2705, 0.2916], ["O", 0.2313, 0.4956, 0.4952], ["Ti", 0.0765, 0.6745, 0.7214], ["O", 0.6739, 0.7083, 0.737], ["O", 0.7967, 0.2637, 0.7071], ["O", 0.8051, 0.9857, 0.8873], ["Ti", 0.3917, 0.9959, 0.7811], ["O", 0.8007, 0.1766, 0.3644], ["O", 0.5159, 0.0299, 0.3039], ["O", 0.991, 0.3492, 0.567], ["Ti", 0.1154, 0.6969, 0.3373], ["O", 0.3875, 0.1498, 0.8075], ["O", 0.3242, 0.133, 0.3104], ["O", 0.8263, 0.9698, 0.5462], ["O", 0.7666, 0.9129, 0.3376], ["O", 0.1449, 0.545, 0.3261], ["Ti", 0.3516, 0.3264, 0.6431], ["Ti", 0.7543, 0.5245, 0.3095], ["O", 0.5725, 0.0361, 0.8916], ["O", 0.1146, 0.9106, 0.6435], ["O", 0.4532, 0.7134, 0.8025], ["Ti", 0.1409, 0.2305, 0.433], ["O", 0.2827, 0.6637, 0.5823], ["O", 0.2223, 0.8209, 0.2829], ["Ti", 0.3748, 0.8641, 0.5647], ["Ti", 0.9537, 0.8726, 0.6748], ["Ti", 0.1138, 0.1623, 0.7554], ["O", 0.7226, 0.5286, 0.6805], ["O", 0.5518, 0.6784, 0.3745], ["O", 0.5748, 0.2139, 0.385], ["O", 0.4594, 0.4347, 0.7044], ["Hf", 0.6867, 0.6438, 0.4356], ["O", 0.0476, 0.5939, 0.652], ["O", 0.0107, 0.2578, 0.7423], ["O", 0.9715, 0.0378, 0.7012], ["Ti", 0.696, 0.9233, 0.6002], ["O", 0.5583, 0.9802, 0.7815], ["O", 0.9313, 0.5323, 0.7655], ["O", 0.7627, 0.948, 0.7872], ["O", 0.858, 0.1317, 0.6189], ["O", 0.3178, 0.8714, 0.8405], ["O", 0.6256, 0.3692, 0.7639], ["O", 0.0726, 0.6263, 0.4231], ["O", 0.5055, 0.4741, 0.5889], ["O", 0.6943, 0.8849, 0.2335], ["O", 0.1062, 0.456, 0.8246], ["Ti", 0.3105, 0.9886, 0.6621], ["O", 0.599, 0.9784, 0.4226], ["O", 0.6995, 0.6419, 0.2779], ["O", 0.2018, 0.1813, 0.6073], ["O", 0.6569, 0.4984, 0.3755], ["O", 0.8507, 0.3781, 0.4276], ["O", 0.9073, 0.7175, 0.4443], ["O", 0.7562, 0.1698, 0.2506], ["O", 0.4427, 0.6952, 0.2829], ["O", 0.9426, 0.6644, 0.3247], ["Ti", 0.6698, 0.2118, 0.3091], ["O", 0.4651, 0.6957, 0.6912], ["O", 0.0029, 0.0715, 0.4009], ["Ti", 0.8176, 0.0156, 0.399], ["Ti", 0.2316, 0.6432, 0.4659], ["Ti", 0.9624, 0.3635, 0.3613], ["O", 0.1354, 0.9825, 0.4863], ["Ti", 0.6825, 0.1835, 0.4379], ["Hf", 0.5839, 0.3424, 0.5489], ["Ti", 0.8854, 0.5378, 0.4652], ["O", 0.3448, 0.5201, 0.9005], ["O", 0.6216, 0.2127, 0.5018], ["Ti", 0.9441, 0.4669, 0.5933], ["Hf", 0.6476, 0.3101, 0.6846], ["O", 0.8459, 0.4033, 0.3156], ["Ti", 0.7045, 0.05, 0.8438], ["O", 0.2069, 0.6138, 0.7307], ["O", 0.2269, 0.8032, 0.4992], ["O", 0.4272, 0.7641, 0.5015], ["O", 0.8434, 0.1535, 0.471], ["O", 0.704, 0.4998, 0.4913], ["Ti", 0.8696, 0.9097, 0.8366], ["Ti", 0.8448, 0.123, 0.6913], ["O", 0.9473, 0.7526, 0.7301], ["Hf", 0.3129, 0.5174, 0.8228], ["Ti", 0.4253, 0.3102, 0.7703], ["Hf", 0.4462, 0.3095, 0.3515], ["Ti", 0.349, 0.5797, 0.3376], ["O", 0.2953, 0.4712, 0.631], ["Hf", 0.6069, 0.625, 0.6574], ["O", 0.3457, 0.8456, 0.6465], ["O", 0.3887, 0.2485, 0.518], ["Ti", 0.9517, 0.3682, 0.7838], ["O", 0.7503, 0.3702, 0.6026], ["O", 0.2361, 0.8819, 0.7329], ["O", 0.7311, 0.8478, 0.4443], ["O", 0.5647, 0.968, 0.5736], ["O", 0.0485, 0.0349, 0.8106], ["Ti", 0.2918, 0.6337, 0.6608], ["Ti", 0.6372, 0.7642, 0.2938], ["O", 0.6805, 0.9504, 0.683], ["O", 0.26, 0.3227, 0.7941], ["O", 0.311, 0.2599, 0.4143], ["O", 0.5156, 0.4914, 0.8165], ["O", 0.7968, 0.7952, 0.6326], ["O", 0.6048, 0.3393, 0.2876], ["H", 0.0741, 0.3383, 0.2679], ["H", 0.9083, 0.2264, 0.2694], ["H", 0.7143, 0.0693, 0.2424], ["H", 0.793, 0.9249, 0.2244], ["H", 0.4702, 0.9791, 0.8875], ["H", 0.5341, 0.4814, 0.8551], ["H", 0.4103, 0.588, 0.9268], ["H", 0.3435, 0.7987, 0.838]]}, "definitions": "The barrier for holes is the channel's valence edge less the insulator's, and that for electrons is the insulator's conduction edge less the channel's. By our own rule, the glass's valence edge passes over one filled level for every 20 anions, which in oxides usually puts it 0.2 to 0.7 eV under the highest, and with nitrogen can put it further. Its conduction edge passes over up to as many empty levels that are spread over fewer than ten atoms.", "run_times": ["r²SCAN and HSE06 on the channel in our DFT code, 2 runs (3 to 12 atoms): 22 to 28 s each on 16 vCPUs (AMD EPYC, Intel Xeon).", "melt, quench and vibrations of the glass with PET-MAD, 6 runs (105 atoms): 1,801 to 2,863 s each on 4 vCPUs (AMD EPYC).", "r²SCAN relaxation of the glass in our DFT code, 6 runs (105 atoms): 238 to 705 s each on 16 vCPUs (AMD EPYC, Intel Xeon).", "levels of the glass in our DFT code, once with HSE06 and twice with dielectric-dependent PBE0, 6 runs (105 atoms): 349 to 1,155 s each on 16 vCPUs (AMD EPYC, Intel Xeon).", "melt and quench of the film with PET-MAD, 16 runs (132 atoms): 1,575 to 3,360 s each on 4 vCPUs (AMD EPYC).", "relaxation of the sheet on the film with PET-MAD and D3, 16 runs (168 atoms): 406 to 713 s each on 4 vCPUs (AMD EPYC).", "r²SCAN+rVV10 relaxation of the stack in our DFT code, 16 runs (168 atoms): 66 to 275 s each on 16 vCPUs (AMD EPYC, Intel Xeon)."]}